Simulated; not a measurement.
{"formula": "Ni2ScTaO6", "space_group": "R3", "property": "Bader charges", "method": {"name": "r²SCAN+U (U = 2.4 eV on Ni), with Bader's analysis of the density", "program": "our DFT code", "known_error": "In our tests on over 100 crystals, our DFT code's and VASP's mean charges of an element differed by 0.01 e in the median, and by about 0.3 e at most, in perchlorates, where our DFT code's match a calculation with all the electrons."}, "notes": ["A Bader charge is not an oxidation state: in a salt it's usually smaller, and in an alloy it also counts how the atoms share the space.", "Our own script averages the atoms' charges, and gives any maximum of the density on a bond between two like atoms of a non-metal or metalloid to those atoms.", "The values leave out spin–orbit coupling.", "The remaining notes are on the crystal's structure and ground state.", "In our tests on oxides of divalent Mn or Ni, the gap in r²SCAN with a U was mostly too narrow, by up to 1.8 eV.", "r²SCAN+U can choose the wrong magnetic order, or give one to a crystal that really has none."], "values": {"mean_charges_e": {"Ni": 1.32, "Sc": 2.13, "Ta": 3.02, "O": -1.3}, "mean_basin_volumes_Å3": {"Ni": 9.0, "Sc": 8.4, "Ta": 9.0, "O": 12.2}}, "structure": {"cell": {"a": 5.157, "c": 14.142}, "sites": [["Ni", "3a", 0, 0, 0], ["Ni", "3a", 0, 0, 0.4987], ["Sc", "3a", 0, 0, 0.7046], ["Ta", "3a", 0, 0, 0.2012], ["O", "9b", 0.0266, 0.3435, 0.2649], ["O", "9b", 0.0371, 0.6679, 0.769]], "relaxed_in": "r²SCAN+U (U = 2.4 eV on Ni)", "starting_structure": "a calculated one from the Alexandria database"}, "ground_state": {"method": "r²SCAN+U", "program": "our DFT code", "energy_above_hull_meV_per_atom": 39, "magnetic_order": "ferrimagnetic"}, "notes_on_the_results": {"notes": ["The remaining notes are on the crystal's structure and ground state.", "Its opposed Ni moments are equal, as in an antiferromagnet, and it counts as ferrimagnetic only because no symmetry relates their sites."]}, "run_times": {"this_property": ["Our DFT code, r²SCAN+U single point with Bader charges (10 atoms, 7×7×7 k-mesh, spin-polarised): 70 s on 4 vCPUs (AMD EPYC)."]}}